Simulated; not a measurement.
{"formula": "MoCl3", "space_group": "C2/m", "property": "effective masses", "method": {"name": "r²SCAN+U+rVV10 without spin–orbit coupling or phonons, as the bare bands' conductivity masses, averaged over each edge's carriers at 300 K", "program": "The DFT code and BoltzTraP2 26.3.1"}, "notes": ["The layers lie in the ab plane.", "A carrier's mass is the harmonic mean over directions.", "The distance to the next band is the least at one k-point, among the states within 0.1 eV of the edge.", "The moments are held in their order, which a real crystal may have lost at 300 K. Another order, even of nearly the same energy, can halve or double a heavy mass.", "These masses can depend strongly on the U, and with the same U two codes differed by a quarter in one of our tests. Real carriers in such a crystal may hop as small polarons, which are left out.", "Coordinates of k are in the reciprocal axes of the conventional cell.", "The remaining notes are on the crystal's structure and ground state.", "r²SCAN+U+rVV10 can choose the wrong magnetic order, or give one to a crystal that really has none."], "caution": "Some of these results are doubtful; see the notes after them.", "structure": {"cell": {"a": 6.196, "b": 10.726, "c": 6.207, "beta": 109.05}, "sites": [["Mo", "4g", 0, 0.1664, 0], ["Cl", "4i", 0.2338, 0, 0.2421], ["Cl", "8j", 0.2503, 0.328, 0.2399]], "relaxed_in": "r²SCAN+U+rVV10 (U = 2.7 eV on Mo)", "starting_structure": "a calculated one from the Materials Project"}, "values": {"electron_mass_mₑ": 7.4, "electron_masses_by_direction_mₑ": {"at 8° from [101]": 4.3, "along b": 8.1, "at 8° from [10−1]": 20}, "electron_mass_within_layers_mₑ": 7.7, "electron_density_of_states_mass_mₑ": 14, "effective_density_of_conduction_states_at_300_K_per_cm3": 1.3e+21, "conduction_bottom_at": "near k = (0.2, 0.59, 0.36)", "distance_to_the_next_conduction_band_of_its_spin_eV": 0.01, "hole_mass_mₑ": 3.1, "hole_masses_by_direction_mₑ": {"at 2° from c": 2.3, "along b": 3.8, "at 2° from the normal to the bc plane": 3.9}, "hole_mass_within_layers_mₑ": 3.7, "hole_density_of_states_mass_mₑ": 3.2, "effective_density_of_valence_states_at_300_K_per_cm3": 1.5e+20, "valence_top_at": "zone-boundary point k = (0, 1, 0)", "distance_to_the_next_valence_band_of_its_spin_eV": 0.2}, "ground_state": {"method": "r²SCAN+U+rVV10", "program": "dft", "energy_above_hull_meV_per_atom": 0, "magnetic_order": "antiferromagnetic"}, "notes_on_the_results": {"notes": ["HSE06 puts the conduction bottom near k = (0.33, 1, −0.33), so the electrons' masses may differ from these.", "The remaining notes are on the crystal's structure and ground state.", "A U works against bonds between atoms of Mo or W, and favours moments in their place. In this crystal, atoms of Mo or W have moments, and their polyhedra share edges or faces. Not all such neighbours really bond. But if these do, their moments, their couplings and the gap may be false, and a form with shorter bonds may be more stable.", "The gap in r²SCAN+U+rVV10 may be too narrow, but a U on Mo or W can also open a gap in a crystal that is really a metal."], "on_the_method": {"known_error": "We have no test on magnets or on bands as narrow as its electrons' and holes', whose masses depend strongly on the functional and the U, and whose real carriers often hop as small polarons."}}, "run_times": {"this_property": ["r²SCAN+U+rVV10 single point with band energies, 6 runs (8 atoms, 6×6×6 k-mesh, spin-polarised): from 18 s (bands at 84 k-points) to 30 s (bands at 320 k-points) on 16 vCPUs (AMD EPYC), summing to 2.5 min.", "BoltzTraP2, band interpolation and Boltzmann transport (8 atoms, 12 bands, 511 irreducible k-points): 12 s on 4 vCPUs (AMD EPYC).", "Together these used 40 vCPU-minutes."]}}